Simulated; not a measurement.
{"formula": "TiV3O8", "space_group": "P1", "property": "relaxed structure and formation energy", "method": {"name": "r²SCAN+U (U = 1.4 eV on Ti and 1 eV on V)", "program": "dft", "known_error": "On oxides and halides with a U in our tests, it missed measured formation enthalpies by 0.03 eV per atom and volumes by 1% on average. Its competing phases and elements may have used one too. Put on one zero, their energies agreed within 0.13 meV per atom in nine of ten, but about one magnetic run in fifty ended in another state."}, "notes": ["A learned potential took the relaxation's first steps, and DFT finished it. No distortion of lower symmetry was looked for, except any that an order of spins or orbitals brings, so the crystal may be unstable against one.", "The hull is built from a list of measured and predicted phases of these elements, in the same method. Most of those were relaxed by a learned potential and then loosely by DFT, which in a few left the potential's cell as it was.", "The energies of the metals with a U, and of O₂, F₂ and Cl₂, each have a shift that is fitted to measured formation enthalpies.", "A label such as Ti1 counts that element's sites, in the structure's order.", "The formation energy is relative to Ti's fitted energy, V's fitted energy and O₂'s fitted energy.", "In our tests on six oxides and oxyhalides of Ti or V with one d electron, the gap in r²SCAN with a U was 0.1 to 0.7 eV too narrow in three, but about 0.8 too wide in the three whose measured gaps are only 0.1 to 0.2 eV.", "r²SCAN+U can choose the wrong magnetic order, or give one to a crystal that really has none.", "A U can give moments to a compound with one d electron that really has none, as it does the metal SrVO₃, and VO₂, whose ions really pair."], "caution": "Some of these results are doubtful; see the notes after them.", "values": {"formation_energy_eV_per_atom": -2.651, "energy_above_hull_meV_per_atom": 23, "band_gap_eV": 0.37, "gap_is_direct": false, "least_direct_gap_eV": 0.87, "density_g_per_cm3": 3.92, "volume_Å3_per_atom": 11.59, "magnetic_order": "ferromagnetic", "kind_of_order_is_decided_in_this_method": true, "net_moment_μB_per_formula_unit": 3.0, "dimensions_of_bonding": 3, "is_polar": true, "nearest_neighbours_Å": {"V–O": 1.65, "Ti–O": 1.73}, "neighbours": {"Ti1 and Ti2": "6 O at 1.73 to 2.34 Å [TiO₆ octahedron, uneven bonds, angles 76 to 104°]", "V1, V2, V3 and V4": "6 O at 1.72 to 2.07 Å [VO₆ octahedron, uneven bonds, angles 74 to 110°]", "V5 and V6": "6 O (1 at 1.65, 4 at 1.94 to 2.02 and 1 at 2.39 Å) [VO₆ octahedron, uneven bonds, angles 74 to 105°]", "O1 and O2": "1 Ti at 1.73 Å and 1 V at 1.88 Å (Ti–O–V 167°)", "O3 and O4": "2 V at 1.86 to 2.01 Å and 1 Ti at 1.89 Å", "O5 and O6": "3 V at 1.87 to 1.95 Å", "O7 and O8": "2 V (1 at 1.65 and 1 at 1.97 Å) (166 to 167° apart)", "O9 and O10": "2 Ti at 1.95 Å and 2 V (1 at 2.04 and 1 at 2.39 Å)", "O11 and O12": "3 V (1 at 1.76 to 1.77 and 2 at 2.02 to 2.04 Å)", "O13 and O14": "2 V (1 at 1.72 and 1 at 2.06 Å) and 1 Ti at 2.14 Å", "O15 and O16": "3 V at 1.94 to 2.07 Å and 1 Ti at 2.33 to 2.34 Å"}, "shortest_distances_of_other_pairs_Å": {"V–V": 2.93, "Ti–V": 3.0, "Ti–Ti": 3.71}, "lowest_mixture_of_other_formulas": [{"formula": "VO2", "space_group": "P2_1/c", "share_of_atoms": 0.75, "formation_energy_eV_per_atom": -2.465, "structure_is_from": "our own calculations"}, {"formula": "TiO2", "space_group": "I4_1/amd", "share_of_atoms": 0.25, "formation_energy_eV_per_atom": -3.301, "structure_is_from": "the Materials Project"}], "energy_above_that_mixture_meV_per_atom": 23}, "structure": {"cell": {"a": 3.708, "b": 7.651, "c": 10.271, "alpha": 90.72, "beta": 100.06, "gamma": 103.81}, "sites": [["Ti", "1a", 0, 0, 0], ["Ti", "1a", -0.0015, 0.4998, 0.5003], ["V", "1a", 0.0354, 0.3784, 0.7957], ["V", "1a", 0.1235, 0.878, 0.2957], ["V", "1a", 0.3405, 0.7727, 0.8102], ["V", "1a", 0.3392, 0.2729, 0.31], ["V", "1a", 0.3722, 0.1547, 0.6088], ["V", "1a", 0.3836, 0.6549, 0.1086], ["O", "1a", 0.0543, 0.1969, 0.9171], ["O", "1a", 0.0499, 0.6966, 0.4172], ["O", "1a", 0.1272, 0.5871, 0.6799], ["O", "1a", 0.1321, 0.0873, 0.1796], ["O", "1a", 0.2432, 0.5708, 0.9224], ["O", "1a", 0.252, 0.0705, 0.4232], ["O", "1a", 0.3197, 0.9646, 0.6852], ["O", "1a", 0.3221, 0.4645, 0.1849], ["O", "1a", 0.4542, 0.9201, 0.9859], ["O", "1a", 0.4509, 0.4199, 0.486], ["O", "1a", 0.5405, 0.3415, 0.7623], ["O", "1a", 0.5519, 0.8409, 0.2621], ["O", "1a", 0.8228, 0.312, 0.332], ["O", "1a", 0.8235, 0.812, 0.8318], ["O", "1a", 0.917, 0.2351, 0.6142], ["O", "1a", 0.9256, 0.7352, 0.1139]], "relaxed_in": "r²SCAN+U (U = 1.4 eV on Ti and 1 eV on V)", "before_relaxation": {"source": "a calculated one from the Materials Project", "space_group": "P1", "cell": {"a": 3.774, "b": 7.785, "c": 10.388, "alpha": 90.85, "beta": 100.32, "gamma": 103.86}, "sites": [["Ti", "1a", 0, 0, 0], ["Ti", "1a", 0.0026, 0.5076, 0.4993], ["V", "1a", 0.0843, 0.3807, 0.8004], ["V", "1a", 0.1165, 0.8874, 0.2964], ["V", "1a", 0.334, 0.7805, 0.8059], ["V", "1a", 0.3369, 0.2815, 0.3096], ["V", "1a", 0.3859, 0.1681, 0.6133], ["V", "1a", 0.3886, 0.667, 0.1098], ["O", "1a", 0.0534, 0.1949, 0.9161], ["O", "1a", 0.0556, 0.7022, 0.4169], ["O", "1a", 0.1291, 0.5929, 0.6765], ["O", "1a", 0.1323, 0.0928, 0.1763], ["O", "1a", 0.2487, 0.5739, 0.9191], ["O", "1a", 0.2504, 0.0795, 0.4226], ["O", "1a", 0.3214, 0.9675, 0.6808], ["O", "1a", 0.3261, 0.4727, 0.1841], ["O", "1a", 0.4543, 0.9216, 0.986], ["O", "1a", 0.4548, 0.4276, 0.4846], ["O", "1a", 0.5472, 0.3375, 0.7642], ["O", "1a", 0.5549, 0.8483, 0.2633], ["O", "1a", 0.826, 0.3183, 0.3309], ["O", "1a", 0.8264, 0.8172, 0.8316], ["O", "1a", 0.9299, 0.249, 0.6183], ["O", "1a", 0.9296, 0.7444, 0.1137]]}}, "notes_on_the_results": {"notes": ["Through its 6 O, each Ti shares edges with 5 V, and corners with 2 Ti (Ti–O–Ti 144°) and 2 V. Through their 6 O, V1 and V2 each share edges with 1 Ti and 3 V, and corners with 1 Ti and 3 V (V–O–V 148 to 154°). Through their 6 O, V3 and V4 each share edges with 2 Ti and 2 V, and corners with 1 Ti and 3 V (V–O–V 158 to 167°). Through their 6 O, V5 and V6 each share edges with 2 Ti and 3 V, and corners with 4 V (V–O–V 144 to 167°).", "The TiO₂ in the mixture lies 8 meV per atom below its usual form, which is in space group P4_2/mnm (COD 9001681).", "Another structure of this formula, one from the Materials Project in space group Cm, lies 3 meV per atom above the crystal, which counts as a tie, and has nearly the same volume.", "Occupations of the d shells' natural orbitals, out of 1 for each spin, with U = 1.4 eV on Ti and 1 eV on V: Ti1, majority 0.29, 0.26, 0.24, 0.21, 0.15 and minority 0.28, 0.25, 0.20, 0.18, 0.14; Ti2, majority 0.29, 0.26, 0.24, 0.21, 0.15 and minority 0.28, 0.25, 0.20, 0.18, 0.14; V1, majority 0.96, 0.34, 0.30, 0.28, 0.25 and minority 0.29, 0.27, 0.19, 0.17, 0.11; V2, majority 0.96, 0.35, 0.30, 0.27, 0.25 and minority 0.29, 0.28, 0.18, 0.16, 0.11. Other sites are left out.", "The electrons with a U may settle in several states, and this is the lowest that a search found in this cell.", "The band gap is indirect, from the zone-boundary point k = (0.5, 0, −0.5) to the zone-boundary point k = (0, 0.5, −0.5). Both edges of the gap belong to the majority spin. The least direct gap within one spin lies at the zone-boundary point k = (0, 0.5, −0.5). Here k is in the reciprocal axes of the conventional cell."]}, "run_times": {"relaxation_and_ground_state": ["The learned potential PET-OMat, first guess at the structure, which DFT may not use (24 atoms): 14 s on 4 vCPUs (Intel Xeon).", "r²SCAN+U single point, 5 runs (24 atoms, spin-polarised): from 16 s (20 k-points, light settings) to 8.5 min (192 k-points) on 4 vCPUs, summing to 11 min.", "r²SCAN+U single point, 2 runs (24 atoms, spin-polarised): 5 s (144 k-points) and 6 s (160 k-points) on one H100 GPU.", "r²SCAN+U single point, 57 runs: from 17 s (24 atoms, 80 k-points, light settings) to 5.5 min (96 atoms, 48 k-points, spin-polarised) on 16 vCPUs (AMD EPYC), summing to 62 min.", "r²SCAN+U search for the lowest filling of the orbitals, 2 runs (24 atoms, 12 k-points, spin-polarised, light settings): 37 to 56 s each on 4 vCPUs.", "r²SCAN+U relaxation, 4 runs (spin-polarised): from 2.1 min (24 atoms, 80 k-points, 9 steps) to 6.5 min (48 atoms, 96 k-points, 8 steps) on 16 vCPUs, summing to 15 min.", "r²SCAN+U single point with band energies, 3 runs (24 atoms, 192 k-points, spin-polarised): from 5 s (bands at 15 k-points) to 7 s (bands at 272 k-points) on one H100 GPU, summing to 18 s.", "Together these used 21 vCPU-hours and 29 s of an H100."]}}